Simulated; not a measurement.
{"formula": "MgVRhIr", "space_group": "F-43m", "property": "Mössbauer parameters", "of": {"nucleus": "193Ir"}, "method": {"name": "r²SCAN", "program": "dft", "known_error": "In our tests its isomer shifts missed 7 measured ones by 0.12 mm/s on average, of a range of 2.5, but none was in an alloy."}, "notes": ["The parameters are for atoms at rest. They are calculated with harder PAW data than usual. Velocities are for the γ ray of 73 keV.", "The hyperfine field rests on the calculated magnetic order, leaves out its orbital and dipolar parts, which can be as large, and isn't given as a value. It has hardly been tested at this nucleus, and may be several times off.", "The isomer shift is against Ir metal, from the density at the nucleus by a straight line that is fitted to the measured shifts of 7 sites. So few sites make the known error itself unsure, and five of them are complex ions, which we calculated in salts of our own choice.", "The values leave out spin–orbit coupling.", "The remaining notes are on the crystal's structure and ground state.", "r²SCAN can give a metal moments that are too large, or that the real one lacks, and can choose the wrong order."], "structure": {"cell": {"a": 6.077}, "sites": [["Mg", "4a", 0, 0, 0], ["V", "4b", 0.5, 0.5, 0.5], ["Rh", "4c", 0.25, 0.25, 0.25], ["Ir", "4d", 0.75, 0.75, 0.75]], "relaxed_in": "r²SCAN", "starting_structure": "a calculated one from the Alexandria database"}, "values": {"sites": {"Ir": {"isomer_shift_mm_per_s": 0.91, "quadrupole_splitting_mm_per_s": 0, "contact_hyperfine_field_T": null}}}, "ground_state": {"method": "r²SCAN", "program": "dft", "energy_above_hull_meV_per_atom": 78, "magnetic_order": "ferromagnetic"}, "notes_on_the_results": {"notes": ["At Ir the calculation gives a contact hyperfine field of +14.1 T, counted as positive along the crystal's net spin moment.", "By Löwdin's projections, Ir's d orbitals hold 8.22 electrons. These counts move charge from anions to cations, so they compare only between sites with like neighbours, and to about 0.03 electron."]}, "run_times": {"this_property": ["r²SCAN single point with electric field gradients (4 atoms, 26×26×26 k-mesh, spin-polarised, 800 eV cutoff): 2.5 min on 16 vCPUs (Intel Xeon).", "r²SCAN single point with electric field gradients (4 atoms, 19×19×19 k-mesh, spin-polarised, 800 eV cutoff): 4.4 min on 4 vCPUs (Intel Xeon).", "r²SCAN single point (4 atoms, 16×16×16 k-mesh, spin-polarised): 2.5 min on 4 vCPUs (Intel Xeon).", "Together these used 68 vCPU-minutes."]}}